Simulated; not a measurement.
{"material": "amorphous Zn₇₀Sn₁₈In₁₂ oxide", "nominal_atomic_percent": {"In": 5.36, "O": 55.36, "Sn": 8.04, "Zn": 31.25}, "how_its_cells_were_made": "The learned potential PET-MAD-S 1.6 cooled 6 melts of about 103 atoms (starting temperature 2300 to 3200 K) at 52 to 630 K/ps, with its pressure corrected to DFT's, to 45% of their starting temperature, and then to 300 K in a few ps. VASP, in r²SCAN+rVV10 without spin, then relaxed each glass's atoms and volume at 0 K. Springs kept the hot anions from pairing. So fast a quench leaves more disorder than a real glass has, and the composition may really crystallise or unmix.", "cell": "Number 3 of 6. One cell's values scatter about the glass's.", "atoms_in_the_cell": {"In": 4, "O": 56, "Sn": 9, "Zn": 32}, "structure": {"method": "A learned potential's quench, last relaxed in r²SCAN+rVV10 by our DFT code.", "cubic_cell_side_angstrom": 10.839, "positions_angstrom": {"In": [[8.67, 2.43, 6.63], [10.42, 8.32, 2.39], [10.73, 10.15, 7.85], [6.87, 7.15, 3.95]], "O": [[0.94, 2.75, 5.18], [7.55, 3.98, 7.43], [3.38, 6.17, 2.27], [1.51, 0.66, 3.42], [9.34, 9.17, 6.63], [6.15, 3.27, 1.04], [2.22, 6.44, 7.53], [6.15, 4.98, 3.53], [4.25, 9.11, 1.89], [9.93, 2.47, 2.31], [2.66, 5.53, 4.91], [3.06, 6.93, 10.47], [5.02, 7.51, 5.06], [3.05, 3.98, 10.23], [7.24, 10.1, 1.18], [8.87, 3.72, 4.81], [10.29, 10.63, 9.83], [5.54, 2.67, 8.99], [4.45, 7.77, 7.99], [10.2, 6.04, 6.09], [4.21, 0.87, 1.38], [7.11, 1.76, 2.95], [8.59, 4.54, 1.4], [0.56, 5.7, 0.09], [6.13, 2.3, 5.62], [8.88, 0.89, 5.11], [6.4, 7.18, 1.95], [1.41, 9.01, 1.54], [2.89, 9.72, 9.55], [7.25, 7.04, 8.34], [10.8, 3.13, 10.58], [9.64, 5.66, 8.91], [1.32, 3.99, 7.68], [5.74, 8.29, 10.43], [9.33, 8.12, 0.51], [1.68, 3.61, 1.84], [4.68, 5.1, 7.51], [3.62, 2.31, 6.68], [9.64, 10.33, 2.3], [5.41, 5.63, 0.04], [7.02, 9.56, 4.37], [0.12, 5.77, 2.93], [7.48, 6.42, 5.77], [10.4, 1.76, 7.65], [8.31, 1.54, 10.57], [7.83, 0.79, 7.68], [3.97, 2.93, 3.66], [5.36, 0.11, 9.64], [0.59, 8.37, 8.93], [1.42, 10.81, 6.62], [0.91, 8.35, 4.31], [2.03, 1.57, 8.95], [3.7, 10.6, 4.36], [1.59, 0.71, 0.76], [6.06, 9.6, 6.82], [9.01, 7.43, 3.73]], "Sn": [[8.04, 2.59, 1.37], [2.57, 7.92, 8.82], [2.8, 10.49, 2.15], [1.57, 2.04, 7.04], [10.66, 4.36, 1.46], [5.45, 3.32, 7.16], [8.49, 5.8, 7.35], [4.52, 7.34, 0.99], [7.79, 10.35, 6.12]], "Zn": [[4.27, 1.52, 5.03], [6.85, 1.27, 9.28], [3.63, 0.7, 9.24], [2.43, 5.32, 0.71], [7.82, 10.68, 3.0], [1.84, 6.68, 3.54], [1.18, 9.87, 10.57], [4.95, 3.76, 10.45], [0.12, 0.82, 1.99], [10.3, 7.13, 10.01], [1.15, 5.26, 6.19], [1.68, 10.12, 4.86], [8.98, 10.27, 0.34], [1.91, 2.45, 10.81], [10.11, 2.22, 4.28], [10.12, 7.92, 5.37], [3.8, 6.5, 6.24], [2.95, 4.78, 8.48], [4.17, 4.91, 3.68], [5.42, 9.32, 8.7], [10.05, 1.71, 9.58], [5.64, 6.49, 9.19], [6.22, 7.61, 6.75], [0.25, 4.49, 9.23], [9.53, 5.49, 4.26], [7.02, 3.41, 4.24], [6.67, 5.21, 1.56], [7.42, 8.16, 0.6], [5.16, 2.18, 2.34], [2.03, 2.72, 3.54], [5.05, 9.43, 4.9], [5.42, 10.32, 0.68]]}}, "density": {"method": "The volume that VASP's r²SCAN+rVV10 gave after the learned potential's quench.", "known_error": "It was 4% from the measured density (root mean square) in 45 oxide glasses and dense films.", "g_per_cm3": 5.89}, "thermal_conductivity": {"method": "Calculated by the harmonic theory of Allen and Feldman, in r²SCAN+rVV10 without spin, by our plane-wave PAW DFT code. That relaxed the cell's atoms again at its volume, to 0.003 eV/Å, and found its force constants by perturbation theory, at 500 eV and Γ. They were interpolated to 4×4×4 wavevectors, with the long-ranged forces of the Born charges. A mode's diffusivity sums its couplings to the others by the heat flux, and we gave that sum's delta function a Gaussian's standard deviation of 0.93 meV, which is four spacings of the lower half of the modes. The modes have Bose–Einstein statistics, and the structure is frozen at every temperature. Anharmonicity, the long free paths of sound waves, any electrons' heat and a film's interfaces are left out.", "known_error": "It usually reads low, and it failed its check on films. For about 55 bulk oxide glasses at room temperature, it gave a median 0.8 of the measured value, and 0.65 to 1.1 for eight in ten. About a quarter of those were measured as diffusivities, which we multiplied by our own heat capacities. For 19 oxide and nitride films the median was 0.8 too, but that range was 0.5 to 1.6, and it predicted the changes between one laboratory's films no better than assuming none. In–Zn and In–Ga–Zn oxides read 0.45 to 0.75, and no oxide of Hf or Zr could be checked. Other temperatures are nearly unchecked, and the cold values can be much lower still, as Si₃N₄'s was at 100 K.", "at_300_k_w_per_m_k": 0.799, "along_x_y_and_z_at_300_k_w_per_m_k": [0.869, 0.759, 0.767], "by_temperature_w_per_m_k": {"100 K": 0.469, "150 K": 0.606, "200 K": 0.696, "250 K": 0.757, "300 K": 0.799, "400 K": 0.848, "500 K": 0.875, "600 K": 0.89}}, "dielectric_response": {"method": "Perturbation theory in r²SCAN+rVV10 by our DFT code, on a shifted 2×2×2 mesh, with the ions' part from the harmonic modes at Γ. One soft mode can dominate that part in a cell.", "known_error": "These weren't themselves checked against measurements. In 356 oxide cells both constants were a median 2% above those of a method in VASP, whose static constant erred by about 25% against measured oxides. That one was 1.6 to 1.8 times too high for five of nine films with much La or Zr, and only 0.4 to 0.6 of the four highest measured constants, those of Nb₂O₅, SrTa₂O₆, LaLuO₃ and a bismuth borate.", "electronic_dielectric_constant": 4.28, "static_dielectric_constant": 12.8, "mean_born_charges_e": {"In": 3.21, "O": -2.06, "Sn": 3.83, "Zn": 2.12}}, "notes_on_the_results": {"remarks": ["1 of the 6 melts showed Bragg peaks at first, and ended amorphous only when cooled again, faster."]}, "run_times": ["r²SCAN+rVV10 relaxation, perturbation theory with a field and Allen–Feldman sums in our DFT code (101 atoms): 603 s on 16 vCPUs (AMD EPYC)."]}